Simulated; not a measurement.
{"formula": "VMn2B4", "space_group": "Immm", "property": "relaxed structure and formation energy", "method": {"name": "r²SCAN", "program": "dft", "known_error": "On magnetic metals in our tests, it missed measured formation enthalpies by 0.08 eV per atom and volumes by 2% on average. Its competing phases and elements may have used one too. Put on one zero, their energies agreed within 0.13 meV per atom in nine of ten, but about one magnetic run in fifty ended in another state."}, "notes": ["A learned potential took the relaxation's first steps, and DFT finished it. No distortion of lower symmetry was looked for, except any that an order of spins or orbitals brings, so the crystal may be unstable against one.", "The hull is built from a list of measured and predicted phases of these elements, in the same method. Most of those were relaxed by a learned potential and then loosely by DFT, which in a few left the potential's cell as it was.", "In our tests the cohesive energies of 22 transition metals missed by 0.4 eV per atom on average, and a compound carries its elements' errors in proportion.", "The states at the Fermi level are averaged over about 0.1 eV.", "A label such as B1 counts that element's sites, in the structure's order.", "The formation energy is relative to bcc V, antiferromagnetic δ-Mn (lower in r²SCAN than its usual form) and α-rhombohedral B.", "Our list of phases has no other structure of this formula, so none was compared.", "r²SCAN can give a metal moments that are too large, or that the real one lacks, and can choose the wrong order."], "structure": {"cell": {"a": 2.956, "b": 3.023, "c": 12.762}, "sites": [["V", "2a", 0, 0, 0], ["Mn", "4j", 0.5, 0, 0.1862], ["B", "4i", 0, 0, 0.4323], ["B", "4j", 0.5, 0, 0.3582]], "relaxed_in": "r²SCAN", "before_relaxation": {"source": "a calculated one, made by putting other elements into a structure from the Materials Project or the Crystallography Open Database and relaxing it with the learned potential PET-OMat", "space_group": "Immm", "cell": {"a": 2.961, "b": 3.016, "c": 12.73}, "sites": [["V", "2a", 0, 0, 0], ["Mn", "4j", 0.5, 0, 0.1858], ["B", "4i", 0, 0, 0.4316], ["B", "4j", 0.5, 0, 0.3566]]}}, "values": {"formation_energy_eV_per_atom": -0.628, "energy_above_hull_meV_per_atom": 0, "cohesive_energy_eV_per_atom": 5.76, "band_gap_eV": 0.0, "states_at_fermi_level_per_eV_per_atom": 0.25, "unenhanced_sommerfeld_coefficient_mJ_per_K2_per_mol_of_atoms": 0.6, "density_g_per_cm3": 5.94, "volume_Å3_per_atom": 8.15, "magnetic_order": "ferromagnetic", "kind_of_order_is_decided_in_this_method": true, "net_moment_μB_per_formula_unit": 4.55, "dimensions_of_bonding": 3, "is_polar": false, "nearest_neighbours_Å": {"B–B": 1.73, "Mn–B": 2.14, "V–B": 2.28}, "neighbours": {"V": "12 B (8 at 2.28 and 4 at 2.36 Å), 4 Mn at 2.80 Å and 4 V (2 at 2.96 and 2 at 3.02 Å)", "Mn": "7 B (2 at 2.14 and 5 at 2.19 Å), 8 Mn (4 at 2.67, 2 at 2.96 and 2 at 3.02 Å) and 2 V at 2.80 Å", "B1": "3 B (1 at 1.73 and 2 at 1.75 Å), 2 Mn at 2.14 Å and 4 V at 2.28 Å", "B2": "2 B at 1.75 Å (115° apart), 5 Mn at 2.19 Å and 2 V at 2.36 Å"}, "lowest_mixture_of_other_formulas": [{"formula": "VMnB3", "space_group": "Cmcm", "share_of_atoms": 0.714, "formation_energy_eV_per_atom": -0.674, "structure_is_by_analogy": true}, {"formula": "MnB", "space_group": "Pnma", "share_of_atoms": 0.286, "formation_energy_eV_per_atom": -0.468, "structure_is_from": "the Materials Project"}], "energy_above_that_mixture_meV_per_atom": -13}, "notes_on_the_results": {"notes": ["The relaxed crystal is itself among the listed phases, one built by analogy with a form of TaMn₂B₄.", "Its electrons could fill whole bands, but these overlap the next by at least 1.40 eV."]}, "run_times": {"relaxation_and_ground_state": ["The learned potential PET-OMat, first guess at the structure, which DFT may not use (7 atoms): 8 s on 4 vCPUs (AMD EPYC).", "r²SCAN single point, 16 runs: from 4 s (7 atoms, 800 k-points, light settings) to 3.6 min (28 atoms, 400 k-points, spin-polarised, light settings) on 4 vCPUs, summing to 8.3 min.", "r²SCAN single point, 7 runs (spin-polarised): from 6 s (14 atoms, 360 k-points, light settings) to 20 s (14 atoms, 400 k-points, light settings) on 16 vCPUs, summing to 70 s.", "r²SCAN relaxation, 4 runs (spin-polarised): from 14 s (7 atoms, 675 k-points, 7 steps) to 1.7 min (7 atoms, 1,600 k-points, 5 steps) on 4 vCPUs, summing to 3.6 min.", "r²SCAN single point with band energies (7 atoms, 1,600 k-points, bands at 623 k-points, spin-polarised): 45 s on 4 vCPUs (Intel Xeon Platinum 8259CL).", "Together these used 70 vCPU-minutes."]}}